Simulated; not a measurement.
{"formula": "VOTe", "space_group": "Pmmn", "property": "orbital make-up of the electronic states", "method": {"name": "r²SCAN+rVV10, with Löwdin's projections of the states", "program": "our DFT code", "known_error": "In our tests on 61 crystals, our DFT code and VASP agreed within 0.05 eV on a centre and 1 point on a share nine times in ten, but another choice of orbitals often changes a share by 10 to 60% of itself, and typically moves a centre by 0.1 eV, or by 0.3 for an early metal's d and 0.7 for a metal's p."}, "notes": ["Our DFT code projects the states on free atoms' orbitals, made orthogonal by Löwdin's method, and our own script averages over energy, so counts and shares are approximate.", "A shell's centre is the mean energy of the middle 80% of its filled states, over all its element's atoms, and its marks are the means around their 10% and 90% points. Its count includes its share of the bonds, so a formally empty shell has one too.", "What a shell has below the lowest energy that is counted, as in the 2s bands of N, O and F, is left out, so its count can be short.", "Energies are from the Fermi level, and states are counted down to −12 eV, or −17 for Te 5s. A shell may have gaps between its marks, so its centre is a mean and needn't be a level. Weight in a distant band can pull a mark far out, and the centre too.", "Densities of states are of both spins, and are converged to about 5%, except beside narrow peaks and in dips. Those at the Fermi level are averaged over about 0.1 eV, so beside a steep edge they take in its tail.", "The rest of the states lies in shells that aren't named, such as most elements' outer s, or in no orbital, as between the atoms. Most metals' empty p shells aren't projected on, so their neighbours' counts and shares take in part of that weight.", "These states are calculated without spin–orbit coupling, which would split Te 5p.", "The remaining notes are on the crystal's structure and ground state.", "Without a U, r²SCAN+rVV10 can turn an insulating oxide or halide with moments into a metal.", "r²SCAN+rVV10 can give a metal moments that are too large, or that the real one lacks, and can choose the wrong order."], "caution": "The crystal's structure or ground state is in some doubt; see the notes after the results.", "values": {"filled_shells": {"V 3d": {"electrons_per_atom": 3.3, "centre_eV": -2.9, "lower_mark_eV": -7.0, "upper_mark_eV": -0.7}, "O 2p": {"electrons_per_atom": 4.9, "centre_eV": -5.88, "lower_mark_eV": -7.7, "upper_mark_eV": -3.4}, "Te 5s": {"electrons_per_atom": 1.9, "centre_eV": -11.48, "lower_mark_eV": -12.7, "upper_mark_eV": -7.2}, "Te 5p": {"electrons_per_atom": 4.3, "centre_eV": -2.98, "lower_mark_eV": -5.5, "upper_mark_eV": -1.1}}, "states_at_the_fermi_level_per_eV_per_atom": 0.31, "mean_states_per_eV_per_atom_in_ranges_from_the_fermi_level": {"−1.5 to 0 eV": 0.46, "−0.3 to 0 eV": 0.27, "0 to 0.3 eV": 0.4, "0 to 1.5 eV": 0.55}, "shares_at_the_fermi_level_percent": {"V 3d": 47, "Te 5p": 44, "O 2p": 4, "Te 5s": 2, "the rest": 3}, "states_at_the_fermi_level_per_eV_per_atom_of_its_element": {"V 3d": 0.44, "O 2p": 0.039, "Te 5s": 0.018, "Te 5p": 0.41}}, "structure": {"origin_choice": 2, "cell": {"a": 3.228, "b": 3.567, "c": 9.137}, "sites": [["V", "2a", 0.25, 0.25, 0.1135], ["O", "2b", 0.25, 0.75, 0.0086], ["Te", "2a", 0.25, 0.25, 0.6878]], "relaxed_in": "r²SCAN+rVV10", "starting_structure": "a calculated one from the Alexandria database"}, "ground_state": {"method": "r²SCAN+rVV10", "program": "our DFT code", "energy_above_hull_meV_per_atom": 167, "magnetic_order": "ferromagnetic", "kind_of_order_is_decided_in_this_method": false}, "notes_on_the_results": {"notes": ["Within 1.5 eV of the Fermi level the density of states, per eV and atom and averaged over about 0.1 eV, is highest (1.09) at −1.45 eV. It stays above half of that from −2.48 to −1.18 eV, which reaches beyond those 1.5 eV. Within 1.5 eV of the Fermi level it is lowest (0.26) at −0.15 eV.", "The remaining notes are on the crystal's structure and ground state.", "The crystal's relaxation began in space group P4/nmm with 6 atoms in the primitive cell, and didn't keep that symmetry.", "The magnetic order is undecided, since the lowest states are too close to rank with confidence."]}, "run_times": {"this_property": ["Our DFT code, r²SCAN+rVV10 single point with density of states (12 atoms, 220 k-points, 1,440-point k-mesh for the density of states, spin-polarised): 98 s on 16 vCPUs (AMD EPYC)."]}}